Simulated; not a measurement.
{"material": "amorphous SiO₂/largely crystalline HfO₂ with an oxide layer of 50% Bi and 50% La", "family": "dipole layers between amorphous silica and largely crystalline hafnia", "design": {"dopant": "La", "codopant": "Bi", "share": 50}, "added_cations_1e14_per_cm2": {"Bi": 3.63, "La": 3.63}, "method": "Learned potentials made this structure. NEP89 quenched the two films, and PET-MAD relaxed them, and then, with every mass set to 25 u, melted the middle of the stack at 5000 K, held it at 3200 K for 4.5 ps, cooled it to 1400 K in 9 ps and then to 100 K, and relaxed it. r²SCAN at 500 eV (PAW, Γ point, dipole correction) then relaxed it for up to 12 steps, towards 0.12 eV/Å. Atoms tagged 0 stayed where the potentials put them, and those tagged 2 moved as one body. The undoped stacks' and crystalline oxides' values were calculated beforehand in the DFT code, with the same PAW files. A threshold shift is the vacuum step of a blank, which is the same stack with a layer of HfO₂, less this stack's.", "check_against_measurements": "This method missed its check: for six elements, differences between mean shifts were 0.32 V off, where 0.25 was allowed and predicting no change gives 0.44. That supports a large change's direction, and not its size. The other quantities are unchecked. No measured shift was compared for Bi.", "limits": "There is no silicon channel, gate metal or fixed charge, and the layer was put at the interface by hand. The potentials have no explicit long-range electrostatics. PET-MAD's energies favour large dipoles more than r²SCAN's do, so it probably exaggerates differences between layers. The slab's free faces can set its gap. The melt's height is fixed by an assumed volume for each oxide, which the added thickness mostly repeats.", "note": "This is one small glass. Its step scatters from glass to glass by 0.6 to 1.2 V, depending on the layer, so only the mean of many is a prediction. A state's shares are as the DFT code divides it among the atoms, and another division would give other shares.", "zero_of_the_shifts": "The blank only adds HfO₂ to HfO₂, which should shift nothing, yet its vacuum step lies 0.26 ± 0.05 V from that of the stack with no layer, for an unknown cause. So the zero of these shifts is unsure by about that much, and those from the blank were mostly more negative than the measured ones.", "threshold_shift_of_all_cells_V": {"mean": -0.727, "standard_error": 0.077, "cells": 128, "mean_from_the_stack_with_no_layer": -0.463}, "r2SCAN": {"vacuum_step_hafnia_less_silica_eV": -1.038, "slab_gap_eV": 4.034, "highest_filled_state_shares": {"O": 0.95, "Si": 0.01, "Hf": 0.02, "Bi": 0.01, "La": 0.01}, "lowest_empty_state_shares": {"O": 0.48, "Si": 0.03, "Hf": 0.05, "Bi": 0.4, "La": 0.04}, "threshold_shift_V": -0.89, "largest_force_left_eV_per_angstrom": 0.745, "dopants": {"Bi": {"effective_coordination_number": 3.33, "oxygen_bond_angstrom": 2.156, "share_of_its_oxygens_on_Si": 0.79, "share_of_its_oxygens_on_Hf": 0.36}, "La": {"effective_coordination_number": 5.68, "oxygen_bond_angstrom": 2.429, "share_of_its_oxygens_on_Si": 0.35, "share_of_its_oxygens_on_Hf": 0.7}}, "Si_O_Si_bridges": 40, "oxygens_on_one_Si": 17, "O_O_bonds": 0}, "structure_from_the_learned_potentials": {"cell_angstrom": [10.5, 10.5, 30.0], "elements": "O O O O Si O O Si Si Si O O Si O O O O Si Si O O O O O Si Si O Si O O O O O Si Si Si O Si Si Si Si O O O O O O Si O O O O O O O O O O Si Si Si O O Si O O Si O O O Si O O O O O Hf O O Hf O O O O Hf O O O O O O O Hf O Hf O Hf O O Hf O O Hf Hf Hf Hf O Hf Hf O O Hf O O Hf O O O O O O Hf Hf O Hf O O O O O Hf Hf Hf O O Hf O Hf O O Hf O O O Bi O O Bi O La La Bi La Bi O O O O O O O La O O", "tags": "10110100000110001001000101100101011111111000110110010101111011101001000121111222212212211111221112221112111221121212212121112112121222221221122211111111111111111111", "positions_angstrom": [[2.266, 6.62, 10.5], [8.428, 9.501, 7.61], [1.254, 2.47, 9.791], [1.384, 6.167, 12.833], [6.46, 1.243, 6.134], [5.46, 4.267, 16.875], [7.334, 5.438, 5.851], [0.918, 10.482, 6.648], [5.293, 10.36, 8.378], [8.407, 6.592, 6.309], [3.147, 2.494, 6.217], [9.573, 4.982, 13.263], [5.701, 6.906, 10.69], [2.041, 4.934, 6.187], [6.105, 4.55, 8.1], [6.341, 0.931, 7.726], [5.288, 0.124, 9.968], [0.314, 2.493, 8.461], [7.405, 8.448, 8.306], [1.807, 9.827, 10.273], [0.814, 1.424, 7.37], [8.409, 8.034, 5.479], [5.873, 8.886, 7.917], [5.054, 5.475, 10.092], [0.693, 5.272, 7.055], [5.354, 5.779, 13.349], [7.748, 3.76, 14.839], [3.574, 0.929, 6.262], [9.287, 2.164, 8.854], [5.235, 2.774, 9.917], [3.861, 0.274, 7.738], [3.808, 5.821, 12.754], [2.281, 0.068, 5.75], [0.518, 9.403, 9.445], [2.77, 6.866, 12.023], [0.345, 5.079, 12.273], [9.76, 9.109, 14.618], [0.812, 6.519, 9.823], [9.034, 1.244, 10.19], [8.85, 4.938, 14.75], [6.083, 10.029, 14.609], [7.872, 6.982, 7.801], [10.147, 10.115, 5.699], [5.003, 0.852, 5.464], [5.319, 6.722, 14.641], [10.496, 7.916, 9.846], [0.218, 3.897, 7.72], [5.864, 1.501, 10.716], [2.102, 1.341, 12.138], [9.927, 5.966, 6.284], [1.153, 6.205, 8.282], [4.387, 7.776, 11.126], [7.592, 0.254, 5.473], [6.455, 1.092, 14.5], [3.555, 4.084, 8.228], [7.474, 1.342, 10.61], [9.767, 0.054, 16.861], [6.349, 6.352, 12.144], [0.975, 2.213, 11.393], [6.264, 4.364, 6.469], [10.436, 9.263, 16.092], [9.674, 10.289, 9.835], [10.426, 5.473, 10.728], [4.898, 4.13, 9.141], [9.91, 1.752, 11.471], [6.743, 2.852, 6.019], [3.355, 4.049, 6.602], [1.074, 3.627, 12.208], [0.94, 9.397, 7.852], [4.732, 4.597, 5.913], [8.635, 9.6, 6.001], [6.882, 7.821, 9.895], [4.581, 9.6, 22.721], [8.566, 0.754, 20.924], [0.355, 6.55, 19.481], [0.986, 4.1, 20.088], [5.991, 2.8, 15.492], [7.35, 0.854, 24.48], [2.052, 9.598, 22.515], [0.81, 2.6, 24.103], [7.35, 7.856, 24.492], [7.671, 1.918, 16.758], [7.35, 4.349, 24.487], [4.907, 4.354, 24.529], [6.651, 0.291, 17.617], [4.907, 7.848, 24.532], [4.586, 2.602, 22.716], [5.805, 7.863, 20.721], [1.039, 1.192, 19.877], [8.389, 4.474, 20.87], [6.036, 4.038, 19.954], [3.126, 9.634, 18.694], [6.055, 2.601, 24.109], [9.829, 9.6, 22.724], [4.58, 4.451, 18.628], [3.159, 5.984, 18.801], [7.367, 2.563, 20.444], [4.908, 0.853, 24.532], [7.301, 6.109, 22.532], [6.054, 9.6, 24.113], [8.312, 9.754, 18.774], [2.928, 7.878, 20.737], [9.836, 0.795, 18.908], [0.805, 6.101, 24.105], [2.376, 2.638, 20.356], [2.075, 9.838, 20.342], [8.763, 2.504, 19.07], [3.467, 7.85, 23.0], [6.05, 6.101, 24.113], [10.082, 7.971, 17.012], [6.342, 0.958, 19.649], [8.714, 7.852, 23.014], [3.285, 2.831, 18.567], [7.3, 9.602, 22.528], [7.059, 6.101, 20.342], [4.584, 6.102, 22.713], [10.162, 4.354, 24.534], [6.695, 9.457, 16.055], [2.103, 7.854, 24.479], [5.662, 6.259, 18.818], [9.83, 6.104, 22.72], [1.98, 5.885, 20.396], [7.015, 9.543, 20.41], [3.415, 4.375, 20.893], [3.47, 4.352, 22.997], [3.324, 0.865, 20.937], [5.907, 9.139, 18.616], [2.057, 2.603, 22.515], [3.871, 2.383, 14.963], [2.104, 4.348, 24.472], [4.334, 7.902, 19.059], [3.472, 0.851, 22.998], [8.718, 4.353, 23.012], [10.163, 0.852, 24.532], [9.833, 2.604, 22.72], [0.809, 9.598, 24.104], [0.261, 9.407, 19.59], [8.72, 0.852, 23.009], [2.103, 0.848, 24.468], [4.325, 7.685, 17.025], [9.549, 7.928, 18.951], [2.054, 6.107, 22.519], [10.161, 7.849, 24.536], [7.306, 2.606, 22.526], [9.512, 2.065, 15.74], [8.213, 6.455, 14.873], [5.162, 1.508, 12.143], [8.561, 7.984, 13.327], [8.4, 7.873, 20.778], [2.95, 1.024, 16.883], [3.161, 7.972, 15.165], [3.389, 9.918, 11.67], [6.498, 6.982, 16.662], [3.75, 2.984, 12.987], [5.502, 4.193, 13.725], [1.541, 9.582, 15.959], [9.853, 4.5, 15.962], [5.149, 1.354, 16.966], [8.212, 6.331, 18.627], [6.858, 9.133, 13.471], [2.539, 8.301, 12.79], [9.879, 4.448, 18.46], [4.465, 9.769, 14.599], [0.262, 2.249, 17.485]]}, "structure_after_r2SCAN": {"cell_angstrom": [10.5, 10.5, 30.0], "elements": "O O O O Si O O Si Si Si O O Si O O O O Si Si O O O O O Si Si O Si O O O O O Si Si Si O Si Si Si Si O O O O O O Si O O O O O O O O O O Si Si Si O O Si O O Si O O O Si O O O O O Hf O O Hf O O O O Hf O O O O O O O Hf O Hf O Hf O O Hf O O Hf Hf Hf Hf O Hf Hf O O Hf O O Hf O O O O O O Hf Hf O Hf O O O O O Hf Hf Hf O O Hf O Hf O O Hf O O O Bi O O Bi O La La Bi La Bi O O O O O O O La O O", "tags": "10110100000110001001000101100101011111111000110110010101111011101001000121111222212212211111221112221112111221121212212121112112121222221221122211111111111111111111", "positions_angstrom": [[2.408, 6.791, 10.459], [8.428, 9.501, 7.61], [1.265, 2.465, 9.789], [1.673, 6.157, 12.732], [6.46, 1.243, 6.134], [6.016, 4.734, 16.877], [7.334, 5.438, 5.851], [0.918, 10.482, 6.648], [5.293, 10.36, 8.378], [8.407, 6.592, 6.309], [3.147, 2.494, 6.217], [9.779, 5.157, 13.179], [5.804, 6.914, 10.629], [2.041, 4.934, 6.187], [6.105, 4.55, 8.1], [6.341, 0.931, 7.726], [5.305, 0.148, 9.964], [0.314, 2.493, 8.461], [7.405, 8.448, 8.306], [1.777, 9.91, 10.266], [0.814, 1.424, 7.37], [8.409, 8.034, 5.479], [5.873, 8.886, 7.917], [5.067, 5.496, 10.06], [0.693, 5.272, 7.055], [5.686, 5.865, 13.23], [7.915, 4.849, 15.104], [3.574, 0.929, 6.262], [9.287, 2.164, 8.854], [5.232, 2.781, 9.921], [3.861, 0.274, 7.738], [4.08, 5.911, 12.805], [2.281, 0.068, 5.75], [0.513, 9.422, 9.439], [3.045, 6.949, 11.982], [0.571, 5.124, 12.215], [10.548, 9.839, 14.601], [0.948, 6.577, 9.82], [9.056, 1.252, 10.196], [9.358, 5.488, 14.722], [6.825, 10.462, 14.468], [7.872, 6.982, 7.801], [10.147, 10.115, 5.699], [5.003, 0.852, 5.464], [5.83, 6.859, 14.467], [10.557, 7.93, 9.87], [0.218, 3.897, 7.72], [5.9, 1.517, 10.708], [2.119, 1.33, 12.179], [9.927, 5.966, 6.284], [1.153, 6.205, 8.282], [4.516, 7.776, 11.15], [7.592, 0.254, 5.473], [6.973, 1.582, 14.355], [3.555, 4.084, 8.228], [7.498, 1.354, 10.594], [10.746, 0.596, 16.887], [6.587, 6.344, 11.962], [1.021, 2.216, 11.404], [6.264, 4.364, 6.469], [11.318, 9.813, 16.028], [9.662, 10.283, 9.833], [10.639, 5.458, 10.678], [4.898, 4.13, 9.141], [9.952, 1.746, 11.471], [6.743, 2.852, 6.019], [3.355, 4.049, 6.602], [1.164, 3.615, 12.223], [0.94, 9.397, 7.852], [4.732, 4.597, 5.913], [8.635, 9.6, 6.001], [6.939, 7.88, 9.858], [5.476, 10.104, 22.625], [9.544, 1.297, 20.813], [1.2, 7.061, 19.372], [1.805, 4.6, 20.072], [6.575, 3.207, 15.482], [8.245, 1.358, 24.385], [2.947, 10.102, 22.419], [1.705, 3.104, 24.007], [8.244, 8.36, 24.397], [8.425, 2.384, 16.496], [8.244, 4.853, 24.391], [5.801, 4.858, 24.434], [7.457, 0.728, 17.47], [5.801, 8.352, 24.436], [5.48, 3.106, 22.62], [6.687, 8.326, 20.635], [2.009, 1.639, 19.548], [9.3, 4.968, 20.749], [6.917, 4.529, 19.923], [3.904, 10.042, 18.585], [6.95, 3.105, 24.014], [10.723, 10.104, 22.628], [5.338, 4.938, 18.721], [3.954, 6.474, 18.725], [8.231, 3.052, 20.341], [5.803, 1.357, 24.436], [8.196, 6.613, 22.436], [6.948, 10.104, 24.017], [9.132, 10.236, 18.658], [3.815, 8.363, 20.659], [10.645, 1.26, 18.909], [1.699, 6.605, 24.01], [3.175, 3.12, 20.304], [2.916, 10.293, 20.256], [9.55, 2.97, 18.87], [4.362, 8.354, 22.905], [6.944, 6.605, 24.017], [11.015, 8.494, 16.914], [7.231, 1.45, 19.633], [9.609, 8.356, 22.918], [4.102, 3.318, 18.563], [8.194, 10.106, 22.432], [7.942, 6.593, 20.244], [5.478, 6.607, 22.617], [11.057, 4.858, 24.438], [7.432, 9.95, 15.932], [2.998, 8.358, 24.383], [6.496, 6.703, 18.77], [10.725, 6.608, 22.624], [2.798, 6.404, 20.32], [7.842, 10.011, 20.313], [4.275, 4.872, 20.783], [4.364, 4.856, 22.902], [4.144, 1.346, 20.854], [6.659, 9.723, 18.596], [2.951, 3.107, 22.419], [4.351, 2.709, 15.079], [2.998, 4.852, 24.376], [5.199, 8.384, 18.93], [4.366, 1.355, 22.902], [9.612, 4.857, 22.917], [11.058, 1.356, 24.436], [10.727, 3.108, 22.624], [1.703, 10.102, 24.009], [1.047, 9.891, 19.622], [9.615, 1.356, 22.914], [2.998, 1.353, 24.373], [5.208, 8.072, 16.92], [10.381, 8.422, 18.819], [2.948, 6.611, 22.423], [11.056, 8.353, 24.441], [8.2, 3.11, 22.43], [10.394, 2.56, 15.678], [9.145, 7.118, 14.849], [5.243, 1.558, 12.156], [9.487, 8.616, 13.316], [9.266, 8.367, 20.669], [3.574, 1.538, 16.988], [3.941, 8.379, 15.086], [3.349, 10.062, 11.633], [7.14, 6.859, 16.424], [4.051, 3.123, 13.088], [5.866, 4.267, 13.582], [2.408, 10.093, 15.829], [10.418, 4.891, 15.81], [5.911, 1.812, 16.966], [9.064, 6.813, 18.505], [7.735, 9.684, 13.345], [2.735, 8.36, 12.824], [10.72, 4.943, 18.403], [5.269, 9.996, 14.364], [1.148, 2.879, 17.343]]}, "run_times": ["melt and quench of 2 cells with the learned potential PET-MAD, 64 runs (164 atoms): 2,328 to 7,603 s each on 4 vCPUs (AMD EPYC, Intel Xeon).", "r²SCAN relaxation, 128 runs (164 atoms): 131 to 1,027 s each on 16 vCPUs (AMD EPYC, Intel Xeon).", "HSE06 single point, 4 runs (164 atoms): 417 to 1,067 s each on 16 vCPUs (AMD EPYC, Intel Xeon)."]}